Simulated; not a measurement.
{"formula": "Sc3RhGa5", "space_group": "P-62m", "property": "optical response and colour of a metal", "method": {"name": "r²SCAN", "program": "dft", "known_error": "In our tests on 21 metals, its reflectance near 633 nm missed the measured one by 4 percentage points in the median, but by 19 to 28 in copper, TiN and AuAl₂, and in an earlier test by 38 in VN."}, "notes": ["The spectrum is that of independent particles, without local fields or spin–orbit coupling. The free electrons' damping isn't calculated, but taken as 0.1 eV. The transitions between bands are smeared by 0.1 eV, and their lifetimes, which would smooth peaks and dips, are left out.", "A reflectance is a flat surface's at normal incidence, and the colour is that of its mirror reflection in daylight. They and ε are means over polarisations. The film is free-standing and has that mean ε, and the sunlight is AM1.5G. The sphere is far smaller than the wavelength, and a value for a range is a mean over photon energy.", "The lowest plasmon is taken as the first energy at which ε₁ rises through zero with an ε₂ under 2, or under 5 if that zero is sharp. The strongest peak of energy loss can lie far higher. Over 8 eV ε₁ often grazes zero, so the plasmon can be many eV wide, and another zero could have counted. Its energy hasn't been tested against measurement."], "structure": {"cell": {"a": 6.618, "c": 4.097}, "sites": [["Sc", "3f", 0.4158, 0, 0], ["Rh", "1a", 0, 0, 0], ["Ga", "2d", "1/3", "2/3", 0.5], ["Ga", "3g", 0.7578, 0, 0.5]], "relaxed_in": "r²SCAN", "starting_structure": "a guess, made by putting other elements into another crystal's structure, and relaxing or resizing it with learned potentials"}, "values": {"unscreened_plasma_energy_of_free_electrons_eV": 3.25, "polarisation_of_plasmon_and_onset": "none, as they are those of the mean ε", "lowest_plasmon_eV": 14.9, "interband_onset_eV": null, "reflectance_percent": {"450 nm": 51, "550 nm": 54, "633 nm": 51, "650 nm": 50}, "permittivity_at_633_nm": {"ε1": 11, "ε2": 23}, "interband_ε2": {"0.5 eV": 50, "0.75 eV": 36, "1 eV": 31, "1.25 eV": 20, "1.5 eV": 17, "2 eV": 23, "3 eV": 17, "5 eV": 11}, "colour_CIELAB": {"L*": 78, "a*": -2, "b*": 3, "C*": 3}, "sunlight_absorbed_by_an_opaque_piece_percent": 47, "daylight_through_a_10_nm_film_percent": 19, "width_of_hyperbolic_range_eV": 0.0, "absorption_of_a_small_sphere_in_water_um2_per_um3": {"400 to 700 nm": 12, "700 to 1350 nm": 5.6}, "mean_interband_ε2_from_800_to_2500_nm": 29}, "ground_state": {"method": "r²SCAN", "program": "dft", "energy_above_hull_meV_per_atom": 0, "magnetic_order": "none"}, "notes_on_the_results": {"notes": ["The free electrons' plasma energy is 3.25 eV (3.3 across c and 3.2 along c). The mean ε₁ first rises through zero at 0.43 eV, but with an ε₂ of 56 that is too damped to count as a plasmon. The lowest zero that is sharp, or has little loss, is the plasmon at 14.90 eV.", "Up to 8 eV, the mean ε₂ of the transitions between bands has local peaks of 50 at 0.5 eV and 24 at 2.1 eV. It is already over 1 at 0.3 eV, the lowest energy that is looked at, so no onset is given. A clear window, in which it stays under 1 just above the plasmon, is looked for only where the plasmon lies under 5 eV.", "At 633 nm, depending on the polarisation, it reflects 53% across c and 47% along c, a contrast of 7 points by the unrounded values.", "Between 0.5 and 5 eV, a small sphere of it in water absorbs with its most prominent peak at 1.30 eV, where its cross-section for each volume is 6.9 μm² per μm³ and ε is 1.8 + 11i for the polarisation that absorbs most. By 5 eV that cross-section has risen further, to 47. The sphere's plasmon needs ε₁ near −3.5 and a small ε₂.", "From 0.39 eV to 0.78 eV, ε₁ is negative for one polarisation and positive for another, and that is the widest of several such stretches. But to count as hyperbolic it has to be larger in size than ε₂ in both, and no such range is 0.05 eV wide. Within that stretch it comes nearest at 0.44 eV, where ε is 9.4 + 59i across c and −15 + 54i along c."]}, "run_times": {"this_property": ["r²SCAN single point with independent-particle optics (9 atoms, 539 k-points, 125 bands, k·p interpolation between the k-points): 71 s on 4 vCPUs (AMD EPYC)."]}}